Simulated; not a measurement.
{"formula": "Ag2SeF6", "space_group": "C2/m", "property": "Seebeck coefficient against doping and temperature", "of": {"carriers": "holes"}, "method": {"name": "Boltzmann equation at a constant relaxation time, on r²SCAN's bands with spin–orbit coupling", "program": "The DFT code and BoltzTraP2 26.3.1", "known_error": "In our only tests with gaps over 1 eV in r²SCAN, on three oxides and TiCoSb, whose gaps reach 2.2 eV, it fell short of all 14 measured coefficients, typically by a third."}, "notes": ["BoltzTraP2 interpolated the bands from 354 k-points that symmetry leaves distinct, and misses further points near the edges by about 1 meV.", "Each mass is that of one parabolic band with as many holes and the same conductivity or Seebeck coefficient.", "The values without an axis are for grains of all orientations side by side. In so low a symmetry the axes are the conductivity's principal ones, which are found anew at each doping and temperature.", "While one sign of carrier conducts, the coefficient depends on how the relaxation time changes with energy, and not on its length. The second set of values has scattering in proportion to the density of states, which in doped crystals missed measurements by more, nearly always falling short, and sometimes had the wrong sign.", "The highest power factor is sought among the dopings of 10¹⁷ to 10²¹ per cm³ that give the coefficient the carriers' own sign, and leave the Fermi level within 0.5 eV of the gap.", "Doping only moves the Fermi level in the static crystal's bands, which is crude at 10²¹ per cm³. Phonon drag and polarons are left out, and whether the crystal can be so doped or so heated isn't calculated.", "The remaining notes are on the crystal's structure and ground state.", "r²SCAN puts Cu's and Ag's filled d levels too high, so such a compound's gap is typically 1 to 2 eV too narrow, and can close."], "structure": {"cell": {"a": 6.747, "b": 7.323, "c": 5.803, "beta": 113.77}, "sites": [["Ag", "4i", 0.3525, 0, 0.6293], ["Se", "2a", 0, 0, 0], ["F", "4i", 0.2938, 0, 0.0199], ["F", "8j", 0.0867, 0.1786, 0.2724]], "relaxed_in": "r²SCAN", "starting_structure": "a calculated one from the Alexandria database"}, "values": {"net_doping_per_cm3": [1e+18, 1e+19, 1e+20, 1e+21], "seebeck_coefficient_microvolt_per_K": {"300 K": [584, 387, 198, 63], "600 K": [677, 479, 284, 114], "900 K": [727, 529, 332, 148]}, "seebeck_coefficient_with_scattering_by_density_of_states_microvolt_per_K": {"300 K": [531, 335, 153, 31], "600 K": [621, 423, 230, 69], "900 K": [673, 474, 279, 101]}, "seebeck_coefficient_by_axis_microvolt_per_K": {"best conducting": {"300 K": [585, 387, 199, 66], "600 K": [681, 483, 288, 121], "900 K": [734, 536, 339, 155]}, "second": {"300 K": [588, 391, 202, 66], "600 K": [683, 485, 290, 119], "900 K": [733, 535, 338, 152]}, "third": {"300 K": [577, 379, 190, 45], "600 K": [655, 456, 260, 77], "900 K": [694, 496, 298, 107]}}, "conductivity_over_relaxation_time_1e18_per_ohm_m_s": {"300 K": [0.015, 0.15, 1.5, 14], "600 K": [0.015, 0.14, 1.4, 13], "900 K": [0.013, 0.13, 1.3, 12]}, "conductivity_over_relaxation_time_by_axis_1e18_per_ohm_m_s": {"best conducting": {"300 K": [0.026, 0.26, 2.6, 24], "600 K": [0.025, 0.25, 2.5, 24], "900 K": [0.024, 0.24, 2.4, 22]}, "second": {"300 K": [0.011, 0.11, 1.1, 11], "600 K": [0.011, 0.11, 1.1, 10], "900 K": [0.01, 0.1, 1.0, 9.4]}, "third": {"300 K": [0.0091, 0.09, 0.88, 6.8], "600 K": [0.0077, 0.077, 0.75, 5.7], "900 K": [0.0062, 0.062, 0.6, 4.7]}}, "fermi_level_below_the_valence_band_top_eV": {"300 K": [-0.11, -0.05, 0.02, 0.17], "600 K": [-0.28, -0.16, -0.03, 0.15], "900 K": [-0.47, -0.29, -0.11, 0.12]}, "conductivity_mass_in_electron_masses": {"300 K": [1.8, 1.8, 1.9, 2.0], "600 K": [1.9, 1.9, 2.0, 2.1], "900 K": [2.1, 2.1, 2.1, 2.3]}, "seebeck_mass_in_electron_masses": {"300 K": [2.0, 2.0, 2.0, 2.1], "600 K": [2.1, 2.1, 2.1, 2.1], "900 K": [2.0, 2.0, 2.0, 2.0]}, "highest_power_factor_over_relaxation_time_1e10_W_per_m_K2_s": {"300 K": 6.6, "600 K": 18, "900 K": 27}, "doping_at_that_power_factor_per_cm3": {"300 K": 3e+20, "600 K": 7e+20, "900 K": 8e+20}, "seebeck_coefficient_at_that_power_factor_microvolt_per_K": {"300 K": 130, "600 K": 141, "900 K": 162}, "gap_of_these_bands_eV": 2.7}, "ground_state": {"method": "r²SCAN", "program": "dft", "energy_above_hull_meV_per_atom": 56, "magnetic_order": "none"}, "notes_on_the_results": {"notes": ["The bands have a gap of 2.70 eV, against a gap of 2.74 eV without spin–orbit coupling.", "Within 0.3 eV of their top, the valence bands have maxima at the zone-boundary point k = (1, 0, −0.5) (one valley). Here k is in the reciprocal axes of the conventional cell. Valleys with a barrier of under 15 meV between them count as one."]}, "run_times": {"this_property": ["r²SCAN+SOC single point with band energies, 2 runs (9 atoms, 100 k-points): 8 s (bands at 97 k-points) and 20 s (bands at 297 k-points) on 16 vCPUs (AMD EPYC).", "BoltzTraP2, band interpolation and Boltzmann transport (9 atoms, 8 bands, 354 irreducible k-points): 4 s on 4 vCPUs (AMD EPYC).", "BoltzTraP2, band interpolation and search for valleys (9 atoms, 8 bands, 354 irreducible k-points): 2 s on 4 vCPUs (AMD EPYC).", "Together these used 7.9 vCPU-minutes."]}}